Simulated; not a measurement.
{"formula": "Er2Mg2Ru", "space_group": "I4/mmm", "property": "electric field gradients and quadrupole couplings", "method": {"name": "r²SCAN", "program": "our DFT code", "known_error": "In our tests on 74 crystals, 83 quadrupole couplings of various elements lay typically 10% from the measured ones, and within 25% four times in five, though small ones can be far off."}, "notes": ["The gradients are for atoms at rest. Vzz is the tensor's principal value of largest size. A coupling is the size of eQVzz/h, for the isotope's tabulated quadrupole moment Q (Stone, IAEA, INDC(NDS)-0833, 2021).", "In our tests on five metals of lanthanides with 4f in the core, each relaxed in both codes, our DFT code's and VASP's gradients at atoms other than the lanthanide and Pt differed by up to a quarter, and small ones and their asymmetries by more.", "Any hyperfine field from the 4f moments of Er is left out.", "The remaining notes are on the crystal's structure and ground state.", "Er is calculated as trivalent, with its 4f electrons held in the core, so their moment and levels are left out. Its PAW file is pslibrary's, regenerated with an added f projector that was set by agreement with VASP."], "caution": "Some of these results are doubtful; see the notes after them.", "structure": {"cell": {"a": 3.38, "c": 20.193}, "sites": [["Er", "4e", 0, 0, 0.4201], ["Mg", "4e", 0, 0, 0.2021], ["Ru", "2a", 0, 0, 0]], "relaxed_in": "r²SCAN", "starting_structure": "a calculated one from the Materials Project"}, "values": {"sites": {"Er": {"Vzz_1e21_V_per_m2": null}, "Mg": {"Vzz_1e21_V_per_m2": 0.03}, "Ru": {"Vzz_1e21_V_per_m2": 5.83, "asymmetry": 0.0, "isotope": "101Ru", "quadrupole_coupling_size_MHz": 64.9, "highest_NQR_line_MHz": 19.5}}}, "ground_state": {"method": "r²SCAN", "program": "our DFT code", "energy_above_hull_meV_per_atom": 0, "magnetic_order_without_4f_moments": "none"}, "notes_on_the_results": {"notes": ["In 10²¹ V/m², Vzz comes out as +3.56 (asymmetry 0.00) at Er. That isn't given as a value, since the 4f electrons are frozen as a round shell, which leaves out their own gradient.", "At Mg, a coarser mesh of k-points changes the gradient by 40%.", "At Ru, a coarser mesh of k-points may change the gradient by up to a quarter, or by 0.04 × 10²¹ V/m² where it is small.", "At Mg the asymmetry comes out as 0.00, with Vzz along c, and 25Mg's coupling and highest NQR line as 0.168 and 0.05 MHz. Only Vzz is given as a value, and it shows only that the gradient is near zero, since in a metal so small a one may be mostly the k-mesh's noise."]}, "run_times": {"this_property": ["Our DFT code, r²SCAN single point with electric field gradients, 2 runs (5 atoms): 18 s (1,600 k-points) and 36 s (3,456 k-points) on 4 vCPUs (AMD EPYC)."]}}